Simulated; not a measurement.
{"material": "amorphous SiO₂/largely crystalline HfO₂ with an oxide layer of 50% Ge and 50% Pm", "family": "dipole layers between amorphous silica and largely crystalline hafnia", "design": {"dopant": "Pm", "codopant": "Ge", "share": 50}, "added_cations_1e14_per_cm2": {"Ge": 3.63, "Pm": 3.63}, "method": "Learned potentials made this structure. NEP89 quenched the two films, and PET-MAD relaxed them, and then, with every mass set to 25 u, melted the middle of the stack at 5000 K, held it at 3200 K for 4.5 ps, cooled it to 1400 K in 9 ps and then to 100 K, and relaxed it. r²SCAN in our DFT code at 500 eV (PAW, Γ point, dipole correction) then relaxed it for up to 12 steps, towards 0.12 eV/Å. Atoms tagged 0 stayed where the potentials put them, and those tagged 2 moved as one body. The undoped stacks' and crystalline oxides' values were calculated beforehand in our DFT code, with the same PAW files. A threshold shift is the vacuum step of a blank, which is the same stack with a layer of HfO₂, less this stack's. The learned potential is poor for open 4f shells, so it melted La in place of Pm, and only the DFT relaxation tells the two apart. There Pm is trivalent, with its 4f electrons held in the core, so their levels are left out of the gap.", "check_against_measurements": "This method missed its check: for six elements, differences between mean shifts were 0.32 V off, where 0.25 was allowed and predicting no change gives 0.44. That supports a large change's direction, and not its size. The other quantities are unchecked. No measured shift was compared for Ge. No measured shift was compared for Pm.", "limits": "There is no silicon channel, gate metal or fixed charge, and the layer was put at the interface by hand. The potentials have no explicit long-range electrostatics. PET-MAD's energies favour large dipoles more than r²SCAN's do, so it probably exaggerates differences between layers. The slab's free faces can set its gap. The melt's height is fixed by an assumed volume for each oxide, which the added thickness mostly repeats.", "note": "This is one small glass. Its step scatters from glass to glass by 0.6 to 1.2 V, depending on the layer, so only the mean of many is a prediction. A state's shares are as our DFT code divides it among the atoms, and another division would give other shares.", "caution": "Some of these results are doubtful; see the notes after them.", "zero_of_the_shifts": "The blank only adds HfO₂ to HfO₂, which should shift nothing, yet its vacuum step lies 0.26 ± 0.05 V from that of the stack with no layer, for an unknown cause. So the zero of these shifts is unsure by about that much, and those from the blank were mostly more negative than the measured ones. This layer's mean shift is negative from the blank and positive from the stack with no layer, so the calculation doesn't show which way it moves a threshold.", "threshold_shift_of_all_cells_V": {"mean": -0.233, "standard_error": 0.072, "cells": 126, "mean_from_the_stack_with_no_layer": 0.036}, "r2SCAN": {"vacuum_step_hafnia_less_silica_eV": -0.208, "slab_gap_eV": 4.137, "highest_filled_state_shares": {"Si": 0.03, "O": 0.95, "Hf": 0.01, "Ge": 0.01, "Pm": 0.02}, "lowest_empty_state_shares": {"Si": 0.01, "O": 0.55, "Hf": 0.21, "Ge": 0.19, "Pm": 0.04}, "threshold_shift_V": -0.188, "largest_force_left_eV_per_angstrom": 0.24, "dopants": {"Ge": {"effective_coordination_number": 5.01, "oxygen_bond_angstrom": 1.849, "share_of_its_oxygens_on_Si": 0.29, "share_of_its_oxygens_on_Hf": 0.59}, "Pm": {"effective_coordination_number": 6.34, "oxygen_bond_angstrom": 2.418, "share_of_its_oxygens_on_Si": 0.48, "share_of_its_oxygens_on_Hf": 0.56}}, "Si_O_Si_bridges": 40, "oxygens_on_one_Si": 16, "O_O_bonds": 0}, "structure_from_the_learned_potentials": {"cell_angstrom": [10.5, 10.5, 30.0], "elements": "Si O O Si Si Si Si O O Si Si O Si O O O O O O Si O O Si O O O O Si O Si O Si O O O O O O Si O O O Si O Si O Si Si O Si O Si Si O O Si O O O O O O O Si O Si O O O O O O O O O O Hf O O O O O O Hf Hf O Hf Hf Hf Hf O Hf O O Hf Hf Hf O O O O O O Hf Hf O O O O O O O Hf O O Hf O O O O O Hf O Hf O O O O O O O Hf O Hf O Hf Hf O O O Hf O Hf Hf Ge Ge Ge Pm Pm Pm O O O O Ge O O O O O O O O Pm O O", "tags": "1110011111001010100011011001101010001010101110000111001010011011011101011112112112111111121112112111212211211121221112212111221212211211211122111111111111111111111111", "positions_angstrom": [[2.922, 8.047, 13.343], [4.432, 4.466, 10.704], [0.004, 5.267, 13.784], [3.596, 3.694, 6.531], [5.059, 10.08, 8.351], [1.463, 2.75, 16.795], [0.842, 6.055, 12.657], [8.435, 8.883, 10.661], [3.489, 8.298, 11.836], [4.707, 4.902, 14.951], [6.963, 6.134, 8.118], [6.933, 4.547, 8.409], [9.277, 10.209, 10.976], [4.485, 0.013, 5.141], [8.562, 6.425, 15.94], [4.47, 0.942, 7.655], [4.306, 5.189, 13.381], [0.477, 1.61, 7.798], [4.698, 9.013, 7.203], [1.615, 8.083, 6.99], [1.31, 5.256, 11.334], [10.152, 5.648, 9.307], [4.222, 6.594, 6.484], [10.323, 3.223, 10.917], [7.905, 3.59, 10.677], [10.227, 4.294, 7.14], [6.672, 10.283, 8.518], [4.578, 9.315, 11.223], [9.408, 5.479, 20.136], [5.058, 1.201, 6.138], [8.91, 2.796, 13.125], [3.952, 9.093, 5.74], [10.156, 0.015, 9.661], [4.401, 7.62, 5.203], [2.312, 8.982, 5.781], [0.42, 6.954, 6.918], [4.009, 8.157, 14.486], [8.428, 6.353, 7.416], [4.292, 3.248, 9.578], [5.656, 6.439, 7.226], [10.055, 10.082, 12.396], [4.059, 3.789, 8.079], [3.371, 1.556, 11.73], [3.282, 2.108, 10.208], [7.168, 3.233, 9.293], [4.502, 2.638, 5.687], [7.608, 0.792, 7.619], [0.862, 3.185, 7.615], [8.03, 2.126, 8.49], [7.243, 7.787, 10.813], [2.067, 1.223, 12.56], [0.486, 4.511, 10.154], [9.959, 5.845, 7.657], [2.048, 3.235, 6.515], [7.498, 6.564, 11.774], [10.395, 0.1, 8.052], [6.85, 7.18, 9.351], [1.39, 3.783, 9.042], [3.802, 5.15, 5.883], [4.278, 9.641, 9.675], [4.472, 0.307, 11.943], [8.996, 0.065, 7.19], [8.562, 8.219, 13.911], [4.851, 4.166, 12.252], [0.916, 9.347, 7.791], [8.941, 2.643, 11.502], [5.749, 2.532, 9.638], [6.043, 8.74, 11.414], [6.688, 1.162, 6.303], [0.032, 7.383, 12.214], [2.917, 7.122, 7.399], [6.355, 3.829, 12.706], [7.972, 0.72, 14.888], [1.249, 3.868, 20.312], [10.359, 6.061, 17.865], [6.71, 0.346, 24.859], [8.381, 1.08, 19.263], [1.715, 9.168, 13.516], [8.64, 6.122, 23.219], [4.312, 0.16, 18.274], [3.918, 2.748, 17.778], [9.904, 4.082, 22.478], [7.048, 10.161, 18.351], [7.361, 5.158, 17.037], [9.224, 2.293, 15.093], [8.944, 0.991, 17.23], [2.561, 7.808, 19.502], [5.799, 6.695, 19.866], [0.238, 2.472, 21.568], [5.238, 5.922, 23.729], [9.039, 7.73, 21.119], [5.554, 2.283, 21.834], [3.385, 7.93, 21.306], [3.551, 9.514, 23.687], [5.664, 10.056, 19.867], [10.32, 6.029, 21.888], [7.577, 7.7, 22.513], [3.955, 2.734, 20.495], [8.402, 3.893, 18.072], [3.956, 0.175, 20.83], [6.622, 4.924, 24.703], [0.058, 8.37, 15.257], [0.342, 7.623, 22.983], [5.47, 9.965, 23.669], [3.629, 4.908, 18.072], [6.504, 8.455, 20.796], [7.384, 2.789, 22.769], [6.17, 6.175, 21.833], [3.765, 5.603, 19.986], [1.541, 1.006, 20.677], [1.962, 2.585, 22.604], [9.385, 10.104, 20.07], [2.714, 0.657, 22.431], [6.036, 7.993, 23.839], [9.603, 2.5, 19.885], [9.414, 7.39, 19.092], [7.508, 6.736, 18.672], [6.356, 0.378, 22.052], [4.596, 4.209, 22.706], [6.554, 1.575, 20.015], [3.484, 6.654, 24.231], [2.906, 4.243, 21.557], [4.744, 8.175, 18.961], [0.609, 10.068, 17.114], [8.519, 9.38, 23.13], [9.863, 0.914, 22.574], [0.752, 7.38, 20.178], [8.875, 2.509, 24.808], [1.702, 4.088, 17.727], [1.811, 5.748, 22.196], [4.431, 1.4, 23.255], [10.208, 4.248, 18.861], [6.108, 1.4, 16.457], [8.152, 1.038, 23.69], [1.762, 9.454, 18.653], [10.129, 9.416, 21.9], [8.277, 4.165, 23.904], [9.519, 8.703, 17.429], [1.311, 1.491, 17.837], [2.277, 9.751, 16.114], [2.434, 7.781, 22.987], [1.429, 9.712, 22.735], [2.14, 0.499, 14.457], [3.012, 1.289, 19.288], [7.4, 0.195, 16.608], [10.27, 8.663, 13.408], [4.406, 1.993, 16.239], [4.421, 8.872, 16.595], [6.208, 1.661, 13.668], [7.994, 5.497, 13.614], [7.919, 3.713, 15.479], [0.124, 3.366, 16.125], [4.216, 0.664, 14.979], [5.022, 3.277, 15.131], [8.731, 8.162, 15.73], [2.531, 2.33, 15.643], [7.137, 8.997, 16.062], [8.431, 1.111, 11.228], [4.151, 2.706, 12.576], [5.586, 5.26, 18.11], [0.342, 0.795, 15.275], [2.725, 6.753, 17.748], [6.054, 5.683, 15.355], [1.078, 5.986, 15.932], [2.137, 6.616, 13.494], [3.469, 5.175, 15.939]]}, "structure_after_r2SCAN": {"cell_angstrom": [10.5, 10.5, 30.0], "elements": "Si O O Si Si Si Si O O Si Si O Si O O O O O O Si O O Si O O O O Si O Si O Si O O O O O O Si O O O Si O Si O Si Si O Si O Si Si O O Si O O O O O O O Si O Si O O O O O O O O O O Hf O O O O O O Hf Hf O Hf Hf Hf Hf O Hf O O Hf Hf Hf O O O O O O Hf Hf O O O O O O O Hf O O Hf O O O O O Hf O Hf O O O O O O O Hf O Hf O Hf Hf O O O Hf O Hf Hf Ge Ge Ge Pm Pm Pm O O O O Ge O O O O O O O O Pm O O", "tags": "1110011111001010100011011001101010001010101110000111001010011011011101011112112112111111121112112111212211211121221112212111221212211211211122111111111111111111111111", "positions_angstrom": [[2.825, 8.166, 13.333], [4.438, 4.503, 10.676], [-0.178, 5.494, 13.733], [3.596, 3.694, 6.531], [5.059, 10.08, 8.351], [1.429, 3.093, 16.701], [0.741, 6.193, 12.607], [8.347, 8.995, 10.645], [3.404, 8.298, 11.822], [4.55, 5.031, 14.918], [6.963, 6.134, 8.118], [6.933, 4.547, 8.409], [9.226, 10.295, 10.947], [4.485, 0.013, 5.141], [8.355, 6.653, 15.892], [4.47, 0.942, 7.655], [4.093, 5.173, 13.343], [0.477, 1.61, 7.798], [4.698, 9.013, 7.203], [1.615, 8.083, 6.99], [1.248, 5.309, 11.353], [10.165, 5.672, 9.294], [4.222, 6.594, 6.484], [10.272, 3.274, 10.891], [7.828, 3.646, 10.675], [10.227, 4.294, 7.14], [6.672, 10.283, 8.518], [4.532, 9.282, 11.216], [9.352, 5.872, 20.036], [5.058, 1.201, 6.138], [8.844, 2.899, 13.088], [3.952, 9.093, 5.74], [10.153, 0.024, 9.65], [4.401, 7.62, 5.203], [2.312, 8.982, 5.781], [0.42, 6.954, 6.918], [3.909, 8.293, 14.479], [8.428, 6.353, 7.416], [4.292, 3.258, 9.582], [5.656, 6.439, 7.226], [10.015, 10.215, 12.361], [4.059, 3.789, 8.079], [3.452, 1.581, 11.761], [3.289, 2.138, 10.241], [7.15, 3.23, 9.282], [4.502, 2.638, 5.687], [7.608, 0.792, 7.619], [0.862, 3.185, 7.615], [8.03, 2.126, 8.49], [7.245, 7.812, 10.797], [2.147, 1.427, 12.643], [0.482, 4.535, 10.149], [9.959, 5.845, 7.657], [2.048, 3.235, 6.515], [7.655, 6.616, 11.728], [10.395, 0.1, 8.052], [6.855, 7.186, 9.339], [1.39, 3.783, 9.042], [3.802, 5.15, 5.883], [4.275, 9.618, 9.659], [4.403, 0.25, 11.94], [8.996, 0.065, 7.19], [8.463, 8.428, 13.831], [4.84, 4.255, 12.236], [0.916, 9.347, 7.791], [8.882, 2.718, 11.478], [5.736, 2.521, 9.606], [5.962, 8.623, 11.41], [6.688, 1.162, 6.303], [0.037, 7.551, 12.096], [2.917, 7.122, 7.399], [6.341, 4.149, 12.79], [7.963, 0.894, 14.854], [1.203, 4.27, 20.178], [10.234, 6.388, 17.715], [6.636, 0.783, 24.75], [8.267, 1.646, 19.102], [1.667, 9.328, 13.5], [8.566, 6.56, 23.11], [4.176, 0.706, 17.894], [3.76, 3.168, 17.827], [9.83, 4.519, 22.368], [6.997, 10.547, 18.315], [7.207, 5.374, 16.953], [9.236, 2.476, 15.03], [8.947, 1.292, 17.145], [2.49, 8.273, 19.395], [5.678, 7.109, 19.767], [0.149, 2.904, 21.506], [5.164, 6.36, 23.619], [8.958, 8.18, 20.981], [5.472, 2.746, 21.74], [3.322, 8.318, 21.197], [3.476, 9.951, 23.578], [5.637, 10.471, 19.812], [10.244, 6.471, 21.793], [7.502, 8.138, 22.404], [3.824, 3.071, 20.496], [8.334, 4.128, 17.974], [3.848, 0.515, 20.638], [6.548, 5.361, 24.593], [-0.015, 8.318, 15.118], [0.268, 8.06, 22.874], [5.396, 10.402, 23.559], [3.504, 5.292, 17.995], [6.399, 8.873, 20.719], [7.31, 3.226, 22.66], [6.097, 6.59, 21.71], [3.708, 5.999, 19.903], [1.423, 1.435, 20.623], [1.888, 3.023, 22.494], [9.273, 10.685, 19.971], [2.64, 1.094, 22.322], [5.962, 8.43, 23.73], [9.488, 2.971, 19.879], [9.301, 7.702, 18.956], [7.396, 7.044, 18.611], [6.281, 0.815, 21.942], [4.522, 4.646, 22.596], [6.43, 2.033, 19.899], [3.41, 7.091, 24.122], [2.825, 4.666, 21.467], [4.674, 8.666, 18.839], [0.493, 10.49, 17.164], [8.445, 9.817, 23.021], [9.789, 1.351, 22.465], [0.666, 7.818, 19.997], [8.801, 2.947, 24.699], [1.573, 4.485, 17.583], [1.737, 6.186, 22.087], [4.356, 1.837, 23.146], [10.152, 4.625, 18.776], [6.172, 1.734, 16.434], [8.078, 1.475, 23.58], [1.783, 10.032, 18.719], [10.046, 9.884, 21.76], [8.202, 4.602, 23.795], [9.479, 9.039, 17.298], [1.126, 1.939, 17.833], [2.105, 9.91, 16.166], [2.36, 8.218, 22.877], [1.355, 10.15, 22.626], [2.152, 0.64, 14.502], [2.844, 1.665, 19.215], [7.392, 0.422, 16.557], [10.215, 8.773, 13.333], [4.356, 2.038, 16.494], [4.267, 9.165, 16.491], [6.215, 2.135, 14.011], [7.902, 5.695, 13.653], [7.821, 3.84, 15.369], [0.17, 3.673, 15.861], [4.211, 0.766, 15.091], [4.852, 3.452, 15.292], [8.653, 8.374, 15.633], [2.517, 2.439, 15.707], [7.072, 9.218, 16.076], [8.407, 1.2, 11.152], [4.391, 2.688, 12.516], [5.464, 5.625, 18.01], [0.312, 0.996, 15.27], [2.659, 7.191, 17.654], [5.935, 5.808, 15.239], [0.991, 6.197, 15.795], [2.011, 6.743, 13.51], [3.326, 5.473, 15.871]]}, "notes_on_the_results": {"known_limit": "Where our DFT code holds a lanthanide's 4f shell in the core, it uses pslibrary's PAW files with an added f projector. That projector was set by agreement with VASP, so a repeat in VASP isn't wholly independent. "}, "run_times": ["melt and quench of 2 cells with the learned potential PET-MAD, 64 runs (166 atoms): 2,229 to 7,440 s each on 4 vCPUs (AMD EPYC, Intel Xeon).", "r²SCAN relaxation in our DFT code, 127 runs (166 atoms): 146 to 2,264 s each on 16 vCPUs (AMD EPYC, Intel Xeon).", "HSE06 single point in our DFT code, 4 runs (166 atoms): 524 to 1,050 s each on 16 vCPUs (AMD EPYC, Intel Xeon)."]}